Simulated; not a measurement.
{"formula": "C15H20ClNO3", "space_group": "P-1", "property": "band gap", "method": {"name": "HSE06, without phonons or spin–orbit coupling, but for the values that name the coupling", "program": "dft", "known_error": "In our tests on crystals of molecules or rare-gas atoms, HSE06's gap was 2 to 4.6 eV narrower than our G₀W₀'s and 3.8 narrower than one measured band gap, though 0.3 above one edge of absorption."}, "notes": ["Coordinates of k are in the reciprocal axes of the conventional cell."], "caution": "The crystal's structure or ground state is in some doubt; see the notes after the results.", "values": {"band_gap_eV": 4.68, "gap_type": "indirect, but nearly direct", "valence_top_at": "zone-boundary point k = (0.5, 0, −0.5)", "conduction_bottom_at": "zone-boundary point k = (0, 0.5, 0)", "least_direct_gap_eV": 4.7, "least_direct_gap_at": "zone-boundary point k = (0, 0, 0.5)", "band_gap_with_spin_orbit_eV": 4.68}, "structure": {"cell": {"a": 7.61, "b": 8.373, "c": 11.509, "alpha": 95.5, "beta": 104.78, "gamma": 105.04}, "sites": [["C", "2i", 0.0136, 0.2415, 0.3526], ["C", "2i", 0.0253, 0.2172, 0.1291], ["C", "2i", 0.061, 0.8346, 0.77], ["C", "2i", 0.0732, 0.8271, 0.5623], ["C", "2i", 0.1872, 0.3922, 0.4048], ["C", "2i", 0.224, 0.9743, 0.8042], ["C", "2i", 0.2313, 0.9674, 0.5954], ["C", "2i", 0.2335, 0.224, 0.1603], ["C", "2i", 0.2531, 0.9545, 0.3936], ["C", "2i", 0.3106, 0.0402, 0.7199], ["C", "2i", 0.2835, 0.4685, 0.3145], ["C", "2i", 0.3019, 0.5136, 0.7173], ["C", "2i", 0.3147, 0.5431, 0.8508], ["C", "2i", 0.4353, 0.7697, 0.1249], ["C", "2i", 0.4535, 0.6538, 0.6919], ["H", "2i", 0.0106, 0.7698, 0.467], ["H", "2i", 0.0483, 0.8761, 0.9537], ["H", "2i", 0.0098, 0.3383, 0.1075], ["H", "2i", 0.1039, 0.9447, 0.3516], ["H", "2i", 0.1482, 0.491, 0.4533], ["H", "2i", 0.1622, 0.5154, 0.6629], ["H", "2i", 0.187, 0.5149, 0.2483], ["H", "2i", 0.2735, 0.8298, 0.3896], ["H", "2i", 0.2802, 0.0321, 0.8995], ["H", "2i", 0.2906, 0.356, 0.4746], ["H", "2i", 0.2906, 0.662, 0.8776], ["H", "2i", 0.3414, 1.028, 0.3453], ["H", "2i", 0.3191, 0.3906, 0.6915], ["H", "2i", 0.3123, 0.664, 0.1186], ["H", "2i", 0.405, 0.5777, 0.3613], ["H", "2i", 0.3888, 0.8698, 0.0836], ["H", "2i", 0.4521, 0.541, 0.9078], ["H", "2i", 0.4315, 0.6453, 0.5935], ["H", "2i", 0.4427, 0.7754, 0.727], ["H", "2i", 0.4713, 0.2708, 0.9215], ["O", "2i", 0.289, 0.1194, 0.1089], ["O", "2i", 0.3182, 0.0409, 0.5168], ["O", "2i", 0.47, 0.1732, 0.7482], ["N", "2i", 0.3535, 0.3501, 0.2515], ["Cl", "2i", 0.1371, 0.3813, 0.8862]], "relaxed_in": "r²SCAN+rVV10", "starting_structure": "a measured one from the Crystallography Open Database"}, "ground_state": {"method": "r²SCAN+rVV10", "program": "dft", "energy_above_hull_meV_per_atom": 199, "band_gap_eV": 3.83, "magnetic_order": "none"}, "notes_on_the_results": {"notes": ["Spin–orbit coupling doesn't change the gap in r²SCAN on this structure, and so is taken not to change HSE06's.", "The remaining notes are on the crystal's structure and ground state.", "Its volume ends 9% smaller and its cell's a ends 6% shorter than in the measured structure from which it began. The calculation leaves out thermal and zero-point expansion."]}, "run_times": {"this_property": ["HSE06 single point with band energies (80 atoms, 12 k-points, bands at 6 k-points): 66 s on 32 vCPUs (Intel Xeon).", "r²SCAN single point, 2 runs (80 atoms): 12 s (60 k-points) and 16 s (18 k-points) on 16 vCPUs.", "r²SCAN single point with band energies, 3 runs (80 atoms, 18 k-points): from 7 s (bands at 15 k-points) to 59 s (bands at 67 k-points) on 16 vCPUs, summing to 84 s.", "r²SCAN+SOC single point with band energies (80 atoms, 18 k-points, with a search for the band edges over many further k-points): 63 s on 16 vCPUs (Intel Xeon).", "Together these used 82 vCPU-minutes.", "Of these, the runs added for a study of the band edges with spin–orbit coupling (methods run: r²SCAN, r²SCAN+SOC) used 47 vCPU-minutes.", "A calculation may also rest on runs that weren't added for it."]}}